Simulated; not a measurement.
{"formula": "Cs2Ru(NO)Cl5·2H2O", "space_group": "P2_1/c", "property": "a calculation that gave no result", "of": {"calculation": "a search for hops corrected by DFT", "settings": {"ion": "H", "by": "interstitial", "charge": 1, "directions": 1}}, "method": {"name": "a search for hops corrected by DFT, for the crystal as relaxed in r²SCAN", "program": "UPET 0.3.1, and the DFT code"}, "notes": ["The remaining notes are on the crystal's structure and ground state.", "The gap in r²SCAN is typically 20 to 30% too narrow, by our tests."], "structure": {"cell": {"a": 11.91, "b": 7.057, "c": 16.197, "beta": 103.85}, "sites": [["Cs", "4e", 0.047, 0.0374, 0.3404], ["Cs", "4e", 0.3402, 0.6523, 0.4168], ["Ru", "4e", 0.2931, 0.1587, 0.5971], ["O", "4e", 0.1415, 0.1935, 0.0436], ["O", "4e", 0.2304, 0.656, 0.7478], ["O", "4e", 0.4929, 0.5614, 0.1698], ["N", "4e", 0.4134, 0.0286, 0.6409], ["H", "4e", 0.0898, 0.1429, 0.078], ["H", "4e", 0.1271, 0.1158, 0.9911], ["H", "4e", 0.2195, 0.7734, 0.1951], ["H", "4e", 0.2561, 0.533, 0.733], ["Cl", "4e", 0.0516, 0.5318, 0.3816], ["Cl", "4e", 0.1794, 0.6214, 0.0594], ["Cl", "4e", 0.2335, 0.1801, 0.7269], ["Cl", "4e", 0.3313, 0.1617, 0.4593], ["Cl", "4e", 0.3888, 0.0439, 0.1253]], "relaxed_in": "r²SCAN", "starting_structure": "a measured one from the Crystallography Open Database"}, "ground_state": {"method": "r²SCAN", "program": "dft", "energy_above_hull_meV_per_atom": 15, "magnetic_order": "none"}, "notes_on_the_results": {"notes": ["No barrier is given for interstitial H⁺, since DFT didn't settle the saddle in 10 steps from the learned potential's structure. The search ran in the learned potential PET-OMat, in a supercell of 128 atoms that repeats every 13.8 Å, with the crystal's lattice held. The interstitial is made by adding H⁺, against a uniform background charge. That sets only the whole cell's charge, and a real interstitial may take another. As the potential relaxes it in this supercell, without DFT, the interstitial can rest in several forms. Form A is spread out, with 3 H atoms off their sites in place of 2, whose sites span 1.52 Å. Form B, which is 0.06 eV higher, is at (0.09, 0.93, 0.17), with 1 O at 1.06 Å, 1 Cl at 1.81 Å and 2 H at 1.64 Å. Form C, which is 0.17 eV higher, is at (0.67, 0.43, 0.31), with 1 O at 1.05 Å, 1 Cl at 1.84 Å and 2 H at 1.58 to 1.61 Å. Form D, which is 0.32 eV higher, is at (0.17, 0.75, 0.28), with 1 O at 1.05 Å, 1 Cl at 1.92 Å and 2 H at 1.73 Å (1 atom of Cl has moved 1.0 Å). Form E, which is 0.34 eV higher, is spread out, with 3 H atoms off their sites in place of 2, whose sites span 1.52 Å. Form F, which is 0.47 eV higher, is at (0.20, 0.00, 0.07), with 1 O at 0.99 Å and 1 H at 1.59 Å. Form H, which is 0.53 eV higher, is a pair of H atoms 1.98 Å apart that share one H1 site. Form K, which is 0.59 eV higher, is a pair of H atoms 4.49 Å apart that share one H2 site. Form L, which is 0.63 eV higher, is a pair of H atoms 2.73 Å apart that share one H2 site. Form M, which is 0.63 eV higher, is spread out, with 3 H atoms off their sites in place of 2, whose sites span 3.14 Å. Form G is 0.52 eV higher, I is 0.54 eV higher, J is 0.58 eV higher and N is 0.68 eV higher. In r²SCAN, form A is the lowest, and form B is 0.03 eV higher, form K is 0.58 eV higher, form L is 0.62 eV higher and form M is 0.64 eV higher. Energies are counted from the interstitial's lowest form, and the potential's values, in the same supercell, are in brackets. Those values, all of the potential's other figures below and the lengths of the hops come from structures that the potential relaxed and DFT didn't. The interstitial's hops calculated in r²SCAN are one from form F to form M, in which 2 atoms move together, by 1.56 and 1.32 Å, with its saddle at 0.62 eV (0.64); one from form H to form K, in which 3 atoms move, but not in step, by 1.53, 1.32 and 1.31 Å, at 0.65 eV (0.61); one from form D to form L, in which 2 atoms move, but not in step, by 3.29 and 1.53 Å, at 0.69 eV (0.69); one from form F to form K, in which 3 atoms move, but not in step, by 1.70, 1.62 and 1.32 Å, at 0.77 eV (0.63); one from form L to form M, of 1.32 Å, at 1.18 eV (0.64). DFT's steps broke off before they had settled the saddle at 1.18 eV, the saddle at 0.65 eV and the saddle at 0.77 eV, so each of those energies is only the last step's, and is no result. The potential's own energies, on structures that it relaxed and DFT didn't, give 0.69 eV in this supercell. DFT has no energy for the saddle that limits the path, so none of its figures counts as a value. Within one search, any second potential only recalculates the energies, with no atom moved, and its figures aren't given here."]}, "run_times": {"this_calculation": ["The learned potential PET-MAD, relaxations and nudged elastic bands for an interstitial's hops, then single points of the smaller cell in PET-OMat (129 atoms, at least 58 paths, minima and saddles relaxed again with 257 atoms): 5.3 h on 16 vCPUs (Intel Xeon).", "The learned potential PET-OMat, relaxations and nudged elastic bands for an interstitial's hops, then single points of the smaller cell in PET-MAD (129 atoms, at least 72 paths, minima and saddles relaxed again with 257 atoms): 5.3 h on 16 vCPUs (Intel Xeon).", "The learned potential PET-OMat, finite-difference Hessian to precondition DFT's steps, 10 runs (129 atoms): 1.8 to 2.1 min each on 4 vCPUs, summing to 20 min.", "r²SCAN single point, 51 runs (129 atoms, 1 k-point, spin-polarised, charged cell): 24 s to 2.0 min each on 16 vCPUs, summing to 48 min.", "Together these used 183 vCPU-hours."]}}